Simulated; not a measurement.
{"title": "BCl₂* → BCl* + Cl*, at the two atoms of one dimer (Ge–BCl₂ and Ge–Cl) on Ge(001)-2×1", "sort": "decomposition of an adsorbed fragment", "process": "epitaxy on Ge from the vapour, or its doping, pretreatment or contamination", "equation": "BCl₂* → BCl* + Cl*", "surface": "Ge(001)-2×1: rows of dimers, eight to a cell. It is clean but for the reacting site. The site is the two atoms of one dimer (Ge and Ge), of which the first bears BCl₂ and the second Cl. In the equation, * marks a group on the surface.", "series": [{"series": "decomposition of an adsorbed fragment, as the reaction changes (crystal: Ge; face: (001)-2×1; cover of the other sites: none; site: the two atoms of one dimer; other atom's group: Cl)", "what_changes": "the reaction", "here": "BCl₂* → BCl* + Cl*, at the two atoms of one dimer (Ge–BCl₂ and Ge–Cl)"}, {"series": "decomposition of an adsorbed fragment, as the crystal changes (reaction: BCl₂* → BCl* + Cl*; face: (001)-2×1; cover of the other sites: none; site: the two atoms of one dimer; other atom's group: Cl)", "what_changes": "the crystal", "here": "Ge, at the two atoms of one dimer (Ge–BCl₂ and Ge–Cl)"}, {"series": "decomposition of an adsorbed fragment, as the site changes (reaction: BCl₂* → BCl* + Cl*; crystal: Ge; face: (001)-2×1; cover of the other sites: none; other atom's group: Cl)", "what_changes": "the site", "here": "at the two atoms of one dimer (Ge–BCl₂ and Ge–Cl)"}], "method": {"slab": "The slab has 7 atomic layers, and was built at the bulk's r²SCAN+rVV10 lattice constants. Its lowest two layers are held, as is the underside's ending of H. The top's reconstruction and cover were chosen, and weren't tested against others. For this record DFT relaxed all but the 64 held atoms of the slab's 148 (BGe₁₁₂H₃₂Cl₃), in a periodic cell of 16.00 by 16.00 Å at 90° (2.56 nm²) that is 25 Å high.", "dft": "Plane-wave PAW DFT in our DFT code, with a cutoff of 510 eV (around which the plane waves fade out), the single k-point (0.25, 0.25), Gaussian smearing of 0.02 eV and a dipole correction. Structures were converged on r²SCAN+rVV10's own forces, to 0.03 eV/Å unless a doubt says otherwise, by our optimiser, in which a learned potential only chooses the next point. Each energy is then a single point with a search for lower electronic states, magnetic ones included. The values in HSE06-D3(BJ), rev-vdW-DF2 and RPBE are such single points on r²SCAN+rVV10's structures, and not those methods' own minima or saddles. RPBE has no dispersion term, so can put a state that dispersion binds, as it does a large adsorbed molecule, far too high.", "search": "Paths were searched with the potential PET-MAD (PET-MAD-S 1.6, learned from r²SCAN without spin), with D3(BJ) added. From 10 choices of reacting atoms it relaxed 101 poses with the bonds half made, tried to climb from 12 of them to saddles, and drove the bonds from 10 other starts, and found 17 paths, repeats included. The choices were of these sorts: the group's Cl moves to a surface Ge atom that is two bonds from its site, and its B atom bonds to a surface Ge atom that is bonded to its site; the group's Cl moves to a surface Ge atom that is two bonds from its site, and its B atom bonds to a surface Ge atom that is two bonds from its site; the group's Cl moves to a surface Ge atom that is three or more bonds from its site, and its B atom bonds to a surface Ge atom that is bonded to its site; the group's Cl moves to a surface Ge atom that is three or more bonds from its site, and its B atom bonds to a surface Ge atom that is two bonds from its site. 6 of the lowest paths were then tried in DFT. The record gives one that runs downhill from the gas if there is one, and otherwise the lowest, preferring those without side reactions. Each saddle has a negative curvature in DFT, and was followed down on both sides. A lower path, or another reaction altogether, may exist.", "zero_point_terms": "They are harmonic, from the vibrations of 12 atoms at and around the reacting bonds, with all the others held. Each is for r²SCAN+rVV10's own states, and needn't suit a method whose value is between others.", "warnings": "The optimiser's points go through the program's interface for dynamics, which can warn of a trajectory's energy whenever the search jumps to an unrelated structure. A real change of electronic state at a given structure shows against its single point, and is then listed as a doubt."}, "known_errors": ["This sort of step missed our check against measurements. Against a barrier that we estimated from the measured lifetime of SiH₃ on Si(001) and an assumed prefactor, with zero-point terms added and the lowest of our mechanisms, r²SCAN+rVV10 was 0.34 eV too low (36% of its size). On the same structures the error was 0.34 eV (37%) in HSE06-D3(BJ), 0.53 eV (56%) in rev-vdW-DF2, 0.40 eV (43%) in RPBE.", "In 94 random steps of this kind, a second search with two to four times the tries found a path more than 0.1 eV lower, or one with no barrier, in 6, where barriers averaged 1.0 eV. Six slower ones hadn't ended, and neither search can find a mechanism that wasn't among its routes.", "On our structures, mostly of non-metals, VASP's single points repeated 133 of r²SCAN+rVV10's barriers to 0.008 eV on average (1% of their mean size), and 159 reaction energies to 0.012 eV (1%). A finer k-mesh moved such values by under 0.01 eV on average (under 1%), and by 0.17 eV at most.", "Energies are electronic ones, extrapolated to no smearing, with no zero-point, thermal or entropy terms and no spin–orbit coupling. They hold for this slab and coverage, and the slab's size wasn't varied for this case."], "reacting_bonds": {"site_and_mechanism": "the group's Cl moves to a surface Ge atom that is two bonds from its site, and its B atom bonds to a surface Ge atom that is two bonds from its site", "bonds_to_form": ["Cl148–Ge15", "B146–Ge7"], "bonds_to_break": ["B146–Cl148"]}, "outcome": "Two saddles were found on the path.", "values": [{"quantity": "barrier", "definition": "The energy of saddle 1 less that of the surface before the step. It's the path's largest rise from a minimum to a later saddle.", "eV": {"r²SCAN+rVV10": 1.23, "HSE06-D3(BJ)": 1.37, "rev-vdW-DF2": 1.19, "RPBE": 1.27}, "agreement": "The slab's 3 methods with dispersion span 0.18 eV, or 15% of r²SCAN+rVV10's value.", "zero_point_term_to_add_eV": {"r²SCAN+rVV10": -0.03}}, {"quantity": "reverse barrier", "definition": "The energy of saddle 1 less that of the path's end. It's the largest such rise on the way back from the path's end.", "eV": {"r²SCAN+rVV10": 0.59, "HSE06-D3(BJ)": 0.55, "rev-vdW-DF2": 0.58, "RPBE": 0.46}, "agreement": "The slab's 3 methods with dispersion span 0.04 eV, or 7% of r²SCAN+rVV10's value.", "zero_point_term_to_add_eV": {"r²SCAN+rVV10": 0.0}}, {"quantity": "reaction energy", "definition": "The energy of the path's end less that of the surface before the step. It's negative where the step releases energy. The product is the minimum in which this path ends, and may not be the lowest.", "eV": {"r²SCAN+rVV10": 0.64, "HSE06-D3(BJ)": 0.82, "rev-vdW-DF2": 0.61, "RPBE": 0.81}, "agreement": "The slab's 3 methods with dispersion agree on the sign, and span 0.21 eV, or 33% of r²SCAN+rVV10's value. RPBE, without dispersion, has the same sign as r²SCAN+rVV10.", "zero_point_term_to_add_eV": {"r²SCAN+rVV10": -0.03}}, {"quantity": "reaction energy to the lowest product found", "definition": "The same equation's energy, to the lowest product of a separate search over sites and conformers, which was built by rule and relaxed by DFT. No path to that product was calculated. This case's series take this value. Its route or site, before it relaxed: the group's B atom bridges to a Ge atom of the next dimer along the row, and what it loses takes that dimer's other atom. In it Ge15 is bonded to B146, Ge16, Ge27 and Ge31; Ge16 is bonded to Cl147, Ge28, Ge32 and Ge15; B146 is bonded to Cl148, Ge11, Ge15 and Ge27; Cl147 is bonded to Ge16.", "eV": {"r²SCAN+rVV10": 0.31, "HSE06-D3(BJ)": 0.39, "rev-vdW-DF2": 0.42, "RPBE": 0.58}, "agreement": "The slab's 3 methods with dispersion agree on the sign, and span 0.11 eV, or 35% of r²SCAN+rVV10's value. RPBE, without dispersion, has the same sign as r²SCAN+rVV10."}], "rate_constants": {"about": "log₁₀ of rates in s⁻¹ over one saddle at one site, by harmonic transition-state theory. Each takes its method's energies, and r²SCAN+rVV10's quantum vibrations of the atoms that the zero-point terms cover, with those under 50 cm⁻¹ raised to that. The spread is that of the methods with dispersion. It isn't the whole error, since tunnelling, other paths, anharmonic motion and the other atoms' entropy are left out. None is given where a barrier is too low for the theory, or from a molecule that the method binds by under 3kT. They haven't been checked against measurements, and aren't rates of growth or etching.", "tables": [{"of": "From the surface before the step over saddle 1.", "rates": [{"celsius": 300, "log10_per_second": {"r²SCAN+rVV10": 2.1, "HSE06-D3(BJ)": 0.9, "rev-vdW-DF2": 2.5, "RPBE": 1.8}, "spread_in_decades": 1.6}, {"celsius": 400, "log10_per_second": {"r²SCAN+rVV10": 3.7, "HSE06-D3(BJ)": 2.7, "rev-vdW-DF2": 4.0, "RPBE": 3.4}, "spread_in_decades": 1.3}, {"celsius": 500, "log10_per_second": {"r²SCAN+rVV10": 4.9, "HSE06-D3(BJ)": 4.0, "rev-vdW-DF2": 5.2, "RPBE": 4.6}, "spread_in_decades": 1.2}]}, {"of": "Backwards from the path's end over saddle 1.", "rates": [{"celsius": 300, "log10_per_second": {"r²SCAN+rVV10": 7.3, "HSE06-D3(BJ)": 7.7, "rev-vdW-DF2": 7.4, "RPBE": 8.5}, "spread_in_decades": 0.4}, {"celsius": 400, "log10_per_second": {"r²SCAN+rVV10": 8.1, "HSE06-D3(BJ)": 8.5, "rev-vdW-DF2": 8.2, "RPBE": 9.1}, "spread_in_decades": 0.4}, {"celsius": 500, "log10_per_second": {"r²SCAN+rVV10": 8.7, "HSE06-D3(BJ)": 9.0, "rev-vdW-DF2": 8.8, "RPBE": 9.6}, "spread_in_decades": 0.3}]}]}, "notes": ["Where two minima follow each other on the path, the saddle between them wasn't located. They can differ in conformation or in bonding.", "HSE06-D3(BJ)'s values are less sure, since the program warned of saddle 2 (dispersion reference change)."], "states": {"about": "All of these are r²SCAN+rVV10's, unless a key names another method. An atom's number is its place in the cell, and a bonded neighbour is any atom within about 1.3 times the sum of the covalent radii, which at a saddle can be a mere contact. Energies count from the surface before the step, with any arriving gas far away. An imaginary wavenumber is from DFT's curvature along a direction that the optimiser's model gave, so its size is a lower limit. Bader's charges are left out where their basins were doubtful, and on a slab with covalent bonds between like atoms, where their signs can mislead. Löwdin's are on another scale, and are too positive by the electrons that their orbitals miss, as their mean shows. A slab's gap and edges are those of the whole thin slab at its k-points, surface states and underside included, so they aren't the material's own. Those points omit Γ, so they can overstate even the slab's gap, and serve only to compare states. The dipole is the whole cell's, and is positive where its positive end is on top.", "in_order": [{"state": "the surface before the step", "is": "a minimum", "energy_eV": 0.0, "lengths_Å": {"Cl148–Ge15": 4.17, "B146–Ge7": 4.72, "B146–Cl148": 1.74}, "bonded_neighbours_Å": {"Ge7": "Ge23 2.44, Ge19 2.44, Ge8 2.52", "Ge15": "Ge27 2.44, Ge31 2.44, Ge16 2.52", "B146": "Cl147 1.74, Cl148 1.74, Ge11 2.05", "Cl148": "B146 1.74"}, "loewdin_charges_e": {"Ge7": 0.21, "Ge15": 0.21, "B146": 0.03, "Cl148": 0.03, "mean of all atoms": 0.03}, "gap_eV": {"r²SCAN+rVV10": 0.76, "HSE06-D3(BJ)": 1.12}, "band_edges_from_the_vacuum_eV": {"r²SCAN+rVV10": {"highest_filled": -5.3, "lowest_empty": -4.53}, "HSE06-D3(BJ)": {"highest_filled": -5.41, "lowest_empty": -4.29}}, "dipole_e_Å": -0.32}, {"state": "the path's start", "is": "a minimum", "energy_eV": 0.0, "lengths_Å": {"Cl148–Ge15": 4.19, "B146–Ge7": 4.72, "B146–Cl148": 1.74}}, {"state": "saddle 1", "is": "a saddle", "energy_eV": 1.23, "lengths_Å": {"Cl148–Ge15": 2.27, "B146–Ge7": 4.92, "B146–Cl148": 3.02}, "angles_deg": {"B146–Cl148–Ge15": 100, "Cl148–B146–Ge7": 158}, "imaginary_wavenumber_per_cm": 89, "bonded_neighbours_Å": {"Ge7": "Ge19 2.44, Ge23 2.46, Ge8 2.52", "Ge15": "Cl148 2.27, Ge27 2.45, Ge31 2.50, Ge16 2.58", "B146": "Cl147 1.66, Ge11 1.96", "Cl148": "Ge15 2.27"}, "loewdin_charges_e": {"Ge7": 0.2, "Ge15": 0.27, "B146": 0.12, "Cl148": -0.28, "mean of all atoms": 0.03}, "gap_eV": {"r²SCAN+rVV10": 0.76, "HSE06-D3(BJ)": 1.11}, "dipole_e_Å": -0.03}, {"state": "intermediate 1", "is": "a minimum", "energy_eV": 1.21, "lengths_Å": {"Cl148–Ge15": 2.23, "B146–Ge7": 4.76, "B146–Cl148": 3.68}}, {"state": "intermediate 2", "is": "a minimum", "energy_eV": 0.86, "lengths_Å": {"Cl148–Ge15": 2.21, "B146–Ge7": 3.43, "B146–Cl148": 5.29}, "other_bonds_since_the_reactants": "Ge23–B146 formed"}, {"state": "saddle 2", "is": "a saddle", "energy_eV": 1.12, "lengths_Å": {"Cl148–Ge15": 2.21, "B146–Ge7": 2.53, "B146–Cl148": 5.91}, "angles_deg": {"B146–Cl148–Ge15": 78, "Cl148–B146–Ge7": 155}, "imaginary_wavenumber_per_cm": 110, "bonded_neighbours_Å": {"Ge7": "Ge19 2.51, Ge23 2.56, Ge8 2.57, B146 2.53", "Ge15": "Cl148 2.21, Ge27 2.49, Ge31 2.50, Ge16 2.59", "B146": "Cl147 1.74, Ge11 2.00, Ge23 2.12, Ge7 2.53", "Cl148": "Ge15 2.21"}, "loewdin_charges_e": {"Ge7": 0.23, "Ge15": 0.29, "B146": -0.21, "Cl148": -0.28, "mean of all atoms": 0.03}, "gap_eV": {"r²SCAN+rVV10": 0.35, "HSE06-D3(BJ)": 0.62}, "dipole_e_Å": -0.6, "other_bonds_since_the_reactants": "Ge23–B146 formed"}, {"state": "the path's end", "is": "a minimum", "energy_eV": 0.64, "lengths_Å": {"Cl148–Ge15": 2.2, "B146–Ge7": 2.08, "B146–Cl148": 6.16}, "bonded_neighbours_Å": {"Ge7": "B146 2.08, Ge19 2.52, Ge8 2.56, Ge23 2.57", "Ge15": "Cl148 2.20, Ge31 2.51, Ge27 2.51, Ge16 2.59", "B146": "Cl147 1.77, Ge7 2.08, Ge11 2.09, Ge23 2.29", "Cl148": "Ge15 2.20"}, "loewdin_charges_e": {"Ge7": 0.16, "Ge15": 0.31, "B146": -0.26, "Cl148": -0.28, "mean of all atoms": 0.03}, "gap_eV": {"r²SCAN+rVV10": 0.5, "HSE06-D3(BJ)": 0.77}, "dipole_e_Å": -0.66, "other_bonds_since_the_reactants": "Ge3–Ge35 and Ge23–B146 formed"}]}, "structures": {"about": "Positions in Å of the reacting groups and the atoms that hold them, with the vacuum along +z. The slab is periodic in its plane, so two bonded atoms may be printed a cell apart. The minima and saddles are r²SCAN+rVV10's.", "the path's start": "Ge7 9.04 3.96 14.96; Ge8 11.43 4.02 15.77; Ge11 8.78 8.00 15.30; Ge15 9.04 12.04 14.96; Ge16 11.43 11.99 15.77; Ge19 8.09 1.87 14.14; Ge23 8.10 6.01 14.04; Ge27 8.10 9.99 14.04; Ge31 8.09 -1.86 14.14; B146 8.18 8.00 17.25; Cl147 7.86 6.49 18.07; Cl148 8.03 9.50 18.12", "saddle 1": "Ge7 9.06 3.90 14.98; Ge8 11.45 4.00 15.77; Ge11 8.79 8.08 15.14; Ge15 8.92 11.95 15.27; Ge16 11.44 11.97 15.82; Ge19 8.08 1.83 14.14; Ge23 8.08 5.96 14.06; Ge27 8.14 10.09 13.89; Ge31 8.10 -1.95 14.20; B146 8.39 8.32 17.04; Cl147 8.28 8.13 18.69; Cl148 7.93 11.30 17.21", "saddle 2": "Ge7 9.08 4.17 15.03; Ge8 11.52 4.04 15.81; Ge11 8.89 8.05 15.40; Ge15 8.89 12.11 15.36; Ge16 11.44 12.01 15.85; Ge19 8.11 2.04 14.13; Ge23 8.05 6.13 13.73; Ge27 8.11 10.08 14.15; Ge31 8.13 -1.85 14.15; B146 8.01 6.31 15.84; Cl147 6.70 5.77 16.86; Cl148 7.85 12.04 17.31", "the path's end": "Ge7 8.98 4.37 15.49; Ge8 11.52 4.15 15.76; Ge11 8.84 7.88 15.43; Ge15 8.92 12.03 15.37; Ge16 11.46 12.04 15.81; Ge19 7.96 2.39 14.32; Ge23 8.15 6.08 13.76; Ge27 8.09 9.96 14.19; Ge31 8.08 -2.00 14.05; B146 7.95 6.10 16.04; Cl147 6.29 6.08 16.65; Cl148 7.87 12.12 17.30"}, "run_times": ["relaxations with the learned potential PET-MAD and D3(BJ) (148 atoms): 28 s on 8 vCPUs (Intel Xeon).", "r²SCAN+rVV10 relaxation in our DFT code, with the learned potential PET-MAD choosing the steps, 10 runs (148 to 150 atoms): 92 to 1,054 s each on 16 vCPUs (AMD EPYC, Intel Xeon).", "r²SCAN+rVV10 single point in our DFT code, with a search for lower electronic states, 15 runs (148 atoms): 185 to 1,327 s each on 16 vCPUs (AMD EPYC, Intel Xeon).", "search for the step's paths with the learned potential PET-MAD and D3(BJ) (148 atoms): 3,309 s on 16 vCPUs (AMD EPYC).", "r²SCAN+rVV10 search for saddles and their ends in our DFT code, with the learned potential PET-MAD choosing the steps (148 atoms): 3,688 s on 16 vCPUs (AMD EPYC).", "rev-vdW-DF2 single point in our DFT code, with a search for lower electronic states, 2 runs (148 atoms): 147 to 500 s each on 16 vCPUs (AMD EPYC).", "RPBE single point in our DFT code, with a search for lower electronic states, 2 runs (148 atoms): 124 to 359 s each on 16 vCPUs (AMD EPYC, Intel Xeon).", "HSE06-D3(BJ) single point in our DFT code, with a search for lower electronic states (148 atoms): 45 s on one H200.", "rev-vdW-DF2 single points on 3 structures in our DFT code, with a search for lower electronic states (148 atoms): 446 s on 16 vCPUs (AMD EPYC).", "RPBE single points on 3 structures in our DFT code, with a search for lower electronic states (148 atoms): 552 s on 16 vCPUs (AMD EPYC).", "HSE06-D3(BJ) single points on 3 structures in our DFT code, with a search for lower electronic states (148 atoms): 125 s on one H200.", "r²SCAN+rVV10 force constants by finite differences in our DFT code, 4 runs (148 atoms): 1,416 to 1,876 s each on 16 vCPUs (AMD EPYC).", "search for the lowest product with the learned potential PET-MAD and D3(BJ) (148 atoms): 473 s on 16 vCPUs (AMD EPYC).", "a run of our DFT code that needed more memory (148 atoms): 1,798 s on 16 vCPUs (Intel Xeon).", "HSE06-D3(BJ) single point in our DFT code, with a search for lower electronic states (148 atoms): 2,139 s on 32 vCPUs (AMD EPYC 9755)."]}